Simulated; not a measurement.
{"subject": "Segregation of B as an interstitial to the coincidence interface of IrAl(110) with Ta-terminated WC-type TaN(0001)", "series": ["Guests as interstitials at the coincidence interface of IrAl(110) with Ta-terminated WC-type TaN(0001), in which the guest changes", "B as an interstitial at the interfaces of IrAl (CsCl type), in which the other material or the faces that meet changes"], "method": "Plane-wave PAW r²SCAN, at a cutoff of 570 eV, with no spin–orbit coupling, zero-point energy or entropy. The periodic cell has 220 sites and one guest for every 1.14 nm² of the interface, 9.9 Å from its images. Its size is fixed, and its second interface, whose atoms are held, is 13.0 Å away across the IrAl. The learned potential PET-MAD proposed forms at the interface from 66 starts. r²SCAN relaxed 6 of those forms, mostly the likeliest to be lowest. The perfect crystal, in a cell of 128 sites, was searched likewise. Throughout, the perfect crystal included, the guest is an added atom. It may prefer another sort of site, which isn't compared here. A guest beside a vacancy wasn't tried, and a large one may lie lower there. Nor was it tried on the sites of the TaN or inside that, where it may lie lower. Relaxations ran to 0.015 eV/Å, looser than the program's default, on 4 k-points with a Gaussian smearing of 0.25 eV. Each energy is a single point on 21 k-points, at a smearing of 0.15 eV, with a search for lower electronic states, extrapolated to no smearing. In those the program solves a few k-points and interpolates to the rest, which isn't its default, and the search's trials take a coarser mesh. The other cells' meshes are about as dense. The other methods are such single points on r²SCAN's lowest structures, scaled to their own volume of IrAl: PBEsol (480 eV, lengths × 0.9984) and RPBE (480 eV, lengths × 1.0128). Neighbours are an element's atoms up to 1.25 times as far as its nearest. A Bader charge is left out where the program warned that the basins are ill-defined. A segregation energy is a form's energy less that of the guest's lowest form in the perfect crystal, so a negative one means that the interface binds it. The perfect crystal's lowest form was also relaxed in r²SCAN in a cell of 432 sites. That changes its lowest energy by -0.14 eV in r²SCAN, and the segregation energies count from there. PBEsol and RPBE take r²SCAN's change. Whether the guest would dissolve or precipitate isn't tested.", "known_errors": "In our tests on 6 cases at interfaces, twice the area moved the lowest segregation energy by 0.04 eV on average (8% of the mean size, and at most 0.11 eV), and the change in the work of separation by 0.07 eV on average (8% of the mean size, and at most 0.18 eV). Harder searches on other potentials found a form over 0.05 eV lower, in the bulk or at the interface, in none of 20 random cases, and on the faces in 4 of 20. None of those tests had a compound wire or SiO2. An added guest in a conducting compound has many forms. Perfect IrAl is barely stable against vacancies, and in r²SCAN slightly unstable. ", "lab_check": "Too few measurements could be compared to pass or fail our segregation energies at interfaces. Against the only one, a loosely measured enthalpy at Al's interface with Al₂O₃, r²SCAN bound the guest too weakly, by 57% of the measured size.", "clean_interface": {"method": "r²SCAN", "surface_cells_of_wire_and_partner": [9, 16], "angle_between_their_shortest_lattice_vectors_deg": 5.9, "wire_strain_percent": 0, "partner_principal_strains_percent": [-0.4, -4.2], "wire_thickness_A": 13.0, "partner_thickness_A": 11.1, "wire_atoms_in_a_full_layer": 18, "wire_atoms_added_at_the_interface": 0, "wires_outer_layers": [{"atoms": 18, "spacing_from_the_partners_first_layer_A": 2.38}], "pairs_across_the_interface": {"Al-N": {"shortest_A": 3.87}, "Al-Ta": {"shortest_A": 2.74, "within_3.49_A": {"pairs_per_nm2": 24.5, "mean_A": 2.96}}, "Ir-N": {"shortest_A": 3.82}, "Ir-Ta": {"shortest_A": 2.73, "within_3.73_A": {"pairs_per_nm2": 27.2, "mean_A": 3.01}}}, "work_of_separation_J_m2": 4.76, "work_of_parting_one_layer_within_the_wire_J_m2": 3.9, "found_by": "learned potentials' searches over translations and the number of the wire's formula units, with the lowest forms relaxed in r²SCAN. The orientation and termination were chosen, and the interface was kept sharp."}, "in_the_perfect_crystal": [{"form": "interstitial", "r²SCAN": {"nearest_site_of_the_clean_cell_A": 1.5, "guest_to_neighbours_A": {"Ir": [1.83, 1.83], "Al": [2.21, 2.21, 2.21, 2.21]}, "guest_Voronoi_volume_A3": 9.0, "largest_move_of_the_host_A": 0.33, "guest_Bader_charge_e": -0.34}}, {"form": "interstitial", "r²SCAN": {"nearest_site_of_the_clean_cell_A": 1.5, "guest_to_neighbours_A": {"Al": [1.91, 1.91], "Ir": [2.16, 2.16, 2.16, 2.16]}, "guest_Voronoi_volume_A3": 8.9, "largest_move_of_the_host_A": 0.41, "guest_Bader_charge_e": -1.28, "above_the_lowest_eV": 0.34}}], "at_the_interface": [{"form": "interstitial, 0.3 Å from the plane", "such_places_per_nm2": 0.88, "r²SCAN": {"nearest_site_of_the_clean_cell_A": 1.7, "guest_to_neighbours_A": {"Ir": [2.05, 2.1], "Al": [2.17, 2.39], "Ta": [2.22, 2.24, 2.67]}, "guest_Voronoi_volume_A3": 9.9, "largest_move_of_the_host_A": 0.37, "segregation_energy_eV": -4.22}}, {"form": "interstitial, 0.3 Å from the plane", "such_places_per_nm2": 0.88, "r²SCAN": {"nearest_site_of_the_clean_cell_A": 1.72, "guest_to_neighbours_A": {"Ir": [2.06, 2.11], "Al": [2.12, 2.46], "Ta": [2.21, 2.23, 2.64]}, "guest_Voronoi_volume_A3": 9.9, "largest_move_of_the_host_A": 0.47, "segregation_energy_eV": -4.04}}, {"form": "interstitial, 0.3 Å from the plane", "such_places_per_nm2": 0.88, "r²SCAN": {"nearest_site_of_the_clean_cell_A": 1.51, "guest_to_neighbours_A": {"Ir": [2.05, 2.1], "Ta": [2.2, 2.27, 2.7], "Al": [2.23, 2.32]}, "guest_Voronoi_volume_A3": 9.9, "largest_move_of_the_host_A": 0.57, "segregation_energy_eV": -4.02}}, {"form": "interstitial, 0.3 Å from the plane", "such_places_per_nm2": 0.88, "r²SCAN": {"nearest_site_of_the_clean_cell_A": 1.76, "guest_to_neighbours_A": {"Al": [2.06, 2.08], "Ta": [2.16, 2.2], "Ir": [2.21, 2.32]}, "guest_Voronoi_volume_A3": 9.8, "largest_move_of_the_host_A": 0.32, "guest_Bader_charge_e": -1.72, "segregation_energy_eV": -3.66}}, {"form": "interstitial, 0.2 Å from the plane", "such_places_per_nm2": 0.88, "r²SCAN": {"nearest_site_of_the_clean_cell_A": 1.66, "guest_to_neighbours_A": {"Al": [2.07, 2.08], "Ta": [2.13, 2.22], "Ir": [2.16, 2.38]}, "guest_Voronoi_volume_A3": 9.8, "largest_move_of_the_host_A": 0.44, "guest_Bader_charge_e": -1.68, "segregation_energy_eV": -3.51}}, {"form": "interstitial, 0.3 Å from the plane", "such_places_per_nm2": 0.88, "r²SCAN": {"nearest_site_of_the_clean_cell_A": 1.64, "guest_to_neighbours_A": {"Al": [2.05, 2.09], "Ta": [2.17, 2.2], "Ir": [2.26, 2.27]}, "guest_Voronoi_volume_A3": 9.8, "largest_move_of_the_host_A": 0.44, "guest_Bader_charge_e": -1.73, "segregation_energy_eV": -3.45}}], "lowest_form": {"segregation_energy_eV": {"r²SCAN": -4.22, "PBEsol": -4.16, "RPBE": -3.78}, "agreement": "The methods agree on the sign. In r²SCAN, PBEsol and RPBE the interface binds the guest. They span 0.44 eV, or 10% of the largest."}, "cohesion": {"method": "The cell is parted between its two materials by 13 Å of vacuum, with a dipole correction, and relaxed. The change in the work of separation is the guest's energy on the faces less that in its lowest form at the interface (Rice and Wang's measure), so a positive one strengthens it and a negative one embrittles it. This is ideal brittle parting, with no plasticity, and it matters only as far as the guest gathers there. r²SCAN relaxed 5 of the potential's forms on the faces. The two materials stay joined at the cell's second interface.", "lab_check": "This sort missed its lab check, of the sign of a guest's effect on adhesion. With the guest in the lowest form that counted on either face, r²SCAN (in some cases r²SCAN+rVV10) had the right sign in 12 of 13 cases where it lowers a measured adhesion, and in 6 of 11 where it raises one (3 of 11 before we found values on oxides' faces unsound, and stopped counting them). With the guest kept on the wire's face those were 9 of 13 and 9 of 11. Most of the measurements are loose, and a bare face can be far more reactive than a real one.", "doubts": ["Some of these results are doubtful; see the notes after them."], "with_the_guest_on_the_face_of_the_wire": {"form": "added, 1.1 Å beyond the outermost plane of the face of IrAl", "r²SCAN": {"guest_to_neighbours_A": {"Ir": [1.95, 1.95], "Al": [2.49, 2.49]}, "largest_move_of_the_host_A": 0.1, "guest_Bader_charge_e": 0.22, "change_in_work_function_eV": -0.04, "segregation_energy_eV": -4.33}, "change_in_work_of_separation_eV_per_guest": {"r²SCAN": -0.11, "PBEsol": 0.13, "RPBE": 0.12}, "at_this_coverage": {"r²SCAN": {"J_m2": -0.02, "percent_of_the_clean_work": -0.3}}, "agreement": "The methods disagree on the sign. In r²SCAN it lowers the work of separation of the interface. In PBEsol and RPBE it raises the work of separation of the interface. They span 0.24 eV, or 185% of the largest."}, "with_the_guest_on_the_face_of_the_other_material": {"form": "added, 1.4 Å beyond the outermost plane of the face of TaN", "r²SCAN": {"guest_to_neighbours_A": {"Ta": [2.18, 2.19, 2.19]}, "largest_move_of_the_host_A": 0.05, "guest_Bader_charge_e": -1.22, "change_in_work_function_eV": -0.04, "segregation_energy_eV": -4.21}, "change_in_work_of_separation_eV_per_guest": {"r²SCAN": 0.01, "PBEsol": 0.54, "RPBE": 0.21}, "at_this_coverage": {"r²SCAN": {"J_m2": 0.0, "percent_of_the_clean_work": 0.0}}, "agreement": "In PBEsol and RPBE it raises the work of this parting, which isn't the easiest. In r²SCAN the value is within 0.05 eV of zero. They span 0.53 eV, or 98% of the largest."}, "notes_on_the_results": {"doubts": ["In r²SCAN, on the faces, the cell without the guest is magnetic, which may be an artefact.", "The clean IrAl parts more easily within itself, so this isn't where the joint would break, and its own atoms may also gain by staying on the other face."]}}, "structure": {"about": "The lowest form at the interface, relaxed in r²SCAN, in Å, from the guest outwards. The interface is normal to z.", "cell": [[8.981, 4.234, 0.0], [-8.981, 8.467, 0.0], [-0.547, 1.34, 24.128]], "atoms": "B 0.00 0.00 0.00; Ir 1.82 0.17 -0.93; Ir -1.92 0.16 -0.84; Al 0.02 -1.96 -0.93; Ta -1.01 -1.19 1.58; Ta 0.82 1.28 1.64; Al -0.09 2.23 -0.84; Ta 1.74 -1.40 1.46; Al -0.05 0.17 -2.82; Ta -1.96 1.51 1.54; N 0.54 -0.42 3.01; N -2.24 -0.13 3.01; Al -3.04 -2.02 -0.89; Al 3.09 -1.94 -0.90; N -0.53 2.24 3.04; Al 3.00 2.33 -0.88; Ir 1.50 -1.93 -3.05; Ir -1.53 -1.94 -3.03; Ta 3.53 0.94 1.50; Al -3.14 2.34 -0.85; Ir 1.45 2.29 -3.00; Ir -1.57 2.27 -2.98; Ta -3.73 -0.86 1.51; Ta 0.11 -3.87 1.46; Ta -0.31 3.89 1.50; N -1.15 -2.84 2.97; N 2.29 1.99 3.03; Al 3.04 0.17 -3.06; Al -3.12 0.18 -2.99; Ir 1.51 -4.01 -0.89; Ir -1.42 -4.05 -0.92; N 3.34 -0.70 2.96; N 1.66 -3.09 2.93; Ta -0.93 -1.14 4.44; Ta 2.50 3.66 1.51; Ta 0.76 1.25 4.47; Ir 1.34 4.45 -0.83; Ir 4.63 0.12 -0.95; Ta -2.72 -3.62 1.47; Ir -1.58 4.45 -0.86; Ir -4.73 0.25 -0.81; Ta 1.87 -1.41 4.41; Al -0.01 -4.04 -3.04; N -3.33 2.49 2.99; Ta -2.04 1.52 4.45; Ta 4.63 -1.71 1.49; Ta 2.97 -4.09 1.47; Al -0.06 4.39 -2.98; Ir 1.46 0.17 -5.11; Ir -1.53 0.17 -5.09; Ta -4.79 1.81 1.53; Ta -3.14 4.12 1.49; Al -0.03 -1.93 -5.12; Al -0.05 2.28 -5.08; N 1.15 4.62 2.98; Ta 3.56 0.98 4.42; Ir -4.53 -1.94 -3.04; Ir 4.50 -1.96 -3.10; Ta 0.19 -3.79 4.41; N -5.03 0.13 2.99; Al 2.96 -4.04 -3.03; Ta -3.73 -0.87 4.43; Ta -0.36 3.90 4.44; N 0.57 -0.43 5.88; N -1.67 4.85 2.97; Ir -4.57 2.32 -3.03; Ir 4.46 -4.01 -0.88; N 5.05 1.69 2.97; Al -3.03 4.40 -3.01; Al -0.05 -6.15 -0.88; N -0.01 -5.46 2.98; Ta -2.62 -3.53 4.41; Ta 2.45 3.64 4.44; Al -3.03 -1.94 -5.13; Al 2.97 -1.94 -5.16; N -2.24 -0.16 5.89; Al 2.94 2.29 -5.11; N 4.48 -3.36 2.95; N -0.56 2.23 5.90; Al -3.04 2.29 -5.11; Al 6.03 -1.93 -0.89; N -1.12 -2.81 5.87; Al -6.11 2.34 -0.88; N 2.26 1.96 5.89; Ta 4.67 -1.68 4.40; Ta 3.00 -4.05 4.41; Ir 1.46 -4.05 -5.17; Al 6.00 0.17 -3.03; Ir -1.53 -4.06 -5.17; Al -6.08 0.18 -2.96; N 3.37 -0.69 5.87; Ta -4.85 1.78 4.43; N 1.69 -3.07 5.87; Ir 4.47 0.17 -5.16; Ta -3.17 4.15 4.42; Ir -4.55 0.18 -5.12; N 6.15 -0.98 2.97; Ir 1.45 4.41 -5.12; Ir -1.54 4.40 -5.14; Al -0.04 0.18 -7.22; N -3.36 2.48 5.90; N -6.16 2.76 2.99; Ta -0.92 -1.13 7.34; Ta 0.76 1.25 7.35; N 1.13 4.60 5.89; Ir -1.53 -1.94 -7.24; Ir 1.45 -1.94 -7.26; Ta 1.89 -1.40 7.33; Ir 1.46 2.29 -7.21; Ir -1.53 2.29 -7.21; N -5.04 0.11 5.89; Ta -2.05 1.51 7.35; Al 2.94 0.17 -7.24; Al -3.03 0.18 -7.21; N -1.68 4.86 5.89; Ta 7.48 -1.95 1.51; N 5.06 1.69 5.87; Ir 4.45 -4.06 -5.17; N 0.00 -5.46 5.87; Al -0.04 -6.17 -5.16; Ta -7.63 2.06 1.52; N 4.49 -3.34 5.87; Al 5.96 -1.95 -5.17; Ta 3.57 0.98 7.33; Ta 0.20 -3.78 7.32; Al -6.04 2.30 -5.14; Ta -3.73 -0.87 7.34; Ir 7.47 -1.94 -3.08; Ta -0.38 3.89 7.35; Al -0.05 -4.06 -7.28; Ir -7.54 2.32 -3.06; Al -0.04 4.41 -7.24; Ta -2.60 -3.51 7.31; Ta 2.44 3.63 7.35; N 6.17 -0.96 5.87; Ir -4.53 -1.94 -7.22; Ir 4.45 -1.94 -7.28; N 0.59 -0.41 8.78; Al 2.95 -4.06 -7.28; Ir -4.53 2.29 -7.24; Ta 4.69 -1.67 7.32; Ta 3.00 -4.05 7.33; Ta 7.48 -1.94 4.41; N -6.17 2.75 5.88; Ta -4.87 1.77 7.35; Ta -3.18 4.15 7.34; Al -3.04 4.41 -7.26; N -2.22 -0.17 8.80; N -0.56 2.22 8.78; Ta -7.66 2.04 4.42; N -1.08 -2.79 8.75; N 2.27 1.96 8.77; Al 5.95 0.17 -7.28; Al -6.03 0.18 -7.23; Ir -1.53 0.19 -9.30; N 3.40 -0.67 8.77; N 1.70 -3.06 8.76; Ir 1.45 0.19 -9.32; Al -0.06 -1.94 -9.40; Al -0.02 2.30 -9.34; N -3.39 2.47 8.79; N 1.10 4.58 8.81; Al -3.04 -1.93 -9.37; Al 2.92 -1.94 -9.42; Al 2.97 2.30 -9.35; Al -3.02 2.29 -9.35; N -5.05 0.08 8.81; N -1.71 4.85 8.81; N 5.09 1.70 8.75; Ir 1.43 -4.06 -9.38; N -0.01 -5.45 8.77; Ir -4.51 0.17 -9.29; Ir -1.56 -4.06 -9.38; Ta 0.80 1.27 10.25; Ir 4.43 0.19 -9.36; Ta -0.87 -1.14 10.26; Ir 1.47 4.40 -9.31; N 4.48 -3.34 8.78; Ir -1.53 4.40 -9.34; Ta 1.94 -1.38 10.24; Ta -2.07 1.50 10.26; Ir 7.44 -1.95 -7.28; Ta 7.49 -1.94 7.33; Ir -7.53 2.30 -7.26; N 6.19 -0.94 8.76; Ta -7.67 2.03 7.34; Ta 3.64 1.01 10.22; Ta 0.25 -3.78 10.22; Ta -3.70 -0.90 10.27; Ta -0.44 3.81 10.30; Ta -2.52 -3.49 10.20; N -6.20 2.73 8.78; Ir 4.44 -4.06 -9.36; Ta 2.42 3.57 10.28; Al -0.06 -6.18 -9.44; Al 5.92 -1.95 -9.45; Ta 4.71 -1.65 10.23; Al -6.03 2.29 -9.39; Ta 2.98 -4.10 10.25; Al -0.05 0.21 -11.49; Ta -4.91 1.74 10.26; Ta -3.26 4.08 10.28; Ir -1.58 -1.87 -11.51; Ir -1.46 2.30 -11.45; Ir 1.37 -1.89 -11.54; Ir 1.50 2.33 -11.48; Al 2.90 0.21 -11.50; Al -2.99 0.22 -11.48; Al -0.12 -4.05 -11.52; Al 0.03 4.39 -11.45; Ir -4.47 2.27 -11.43; Ir -4.53 -1.88 -11.49; Ir 4.34 -1.91 -11.56; Al 2.92 -4.08 -11.51; Ta 7.46 -1.93 10.24; Al -5.95 0.20 -11.47; Al 5.87 0.21 -11.52; Ta -7.73 1.99 10.24; Ir 1.47 -6.21 -11.50; Al 5.96 -4.09 -11.49; Ir 7.36 -1.96 -11.57"}, "run_times": ["relaxations with the learned potential PET-MAD, which propose the guest's sites, 4 runs (128 to 220 atoms): 200 to 603 s each on 16 vCPUs (AMD EPYC, Intel Xeon).", "r²SCAN relaxation, 5 runs (128 to 129 atoms): 101 to 266 s each on 8 vCPUs (AMD EPYC).", "r²SCAN single point, with a search for lower electronic states, in the DFT code, 2 runs (128 to 220 atoms): 34 to 899 s each on one H200.", "r²SCAN single point, with a search for lower electronic states, in the DFT code, 3 runs (128 to 129 atoms): 322 to 614 s each on 16 vCPUs (AMD EPYC, Intel Xeon).", "PBEsol stresses of the perfect crystal, for its lattice, in the DFT code (2 atoms): 8 s on 16 vCPUs (AMD EPYC).", "PBEsol single point, with a search for lower electronic states, in the DFT code, 2 runs (128 to 129 atoms): 133 to 142 s each on 16 vCPUs (AMD EPYC, Intel Xeon 6975P-C).", "RPBE stresses of the perfect crystal, for its lattice, in the DFT code (2 atoms): 8 s on 16 vCPUs (AMD EPYC).", "RPBE single point, with a search for lower electronic states, in the DFT code, 2 runs (128 to 129 atoms): 145 to 213 s each on 16 vCPUs (Intel Xeon).", "r²SCAN relaxation, 2 runs (220 atoms): 25 s each on one H200.", "r²SCAN relaxation, 9 runs (220 to 221 atoms): 541 to 1,921 s each on 16 vCPUs (AMD EPYC, Intel Xeon).", "r²SCAN single point, with a search for lower electronic states, in the DFT code, 7 runs (220 to 221 atoms): 1,171 to 3,814 s each on 32 vCPUs (AMD EPYC, Intel Xeon).", "PBEsol single point, with a search for lower electronic states, in the DFT code, 3 runs (221 atoms): 40 to 86 s each on one H100.", "PBEsol single point, with a search for lower electronic states, in the DFT code, 2 runs (220 atoms): 41 to 67 s each on one H200.", "RPBE single point, with a search for lower electronic states, in the DFT code, 3 runs (221 atoms): 38 to 94 s each on one H100.", "RPBE single point, with a search for lower electronic states, in the DFT code, 2 runs (220 atoms): 46 to 72 s each on one H200.", "r²SCAN relaxation, 8 runs (220 to 433 atoms): 27 to 35 s each on one H100.", "r²SCAN single point, with a search for lower electronic states, in the DFT code, 5 runs (129 to 433 atoms): 51 to 776 s each on one H100."]}